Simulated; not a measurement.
{"formula": "Nb0.75V0.25Al3", "space_group": "I4/mmm", "property": "random alloy", "of": {"alloy": "Nb1-xVxAl3", "x": 0.25}, "method": {"name": "r²SCAN on a special quasirandom cell of 64 atoms, at 0 K and without the entropy of mixing", "program": "The DFT code, and icet 4.0 for the arrangement", "known_error": "We have no test on such alloys, and in our tests on eight alloys of two metals, the mixing energy missed the measured or fitted one by 17 meV per atom on average, and by 48 in Cu–Au."}, "notes": ["Neither end member was found to have moments, and the cell was calculated without spin.", "The cell holds only 4 V atoms, so it is a rough stand-in for a random alloy.", "The distances are means over each shared site's 12 nearest atoms.", "The formation energy is relative to bcc Nb, bcc V and fcc Al.", "Our list of phases has no other structure of this formula, so none was compared."], "structure": {"cell": {"a": 3.813, "c": 8.502}, "sites": [[{"Nb": 0.75, "V": 0.25}, "2a", 0, 0, 0], ["Al", "2b", 0, 0, 0.5], ["Al", "4d", 0, 0.5, 0.25]], "relaxed_in": "r²SCAN", "starting_structure": "one between the relaxed NbAl3 and VAl3, both begun in the structure of NbAl3, which is a calculated one from the Materials Project"}, "values": {"mixing_energy_meV_per_atom": 6.1, "interaction_parameter_eV_per_shared_site": 0.129, "formation_energy_eV_per_atom": -0.439, "density_g_per_cm3": 4.39, "volume_Å3_per_atom": 15.45, "volume_above_vegards_law_percent": 0.2, "mean_nearest_neighbour_distances_Å": {"Nb–Al": 2.81, "V–Al": 2.78}}, "ground_state": {"method": "r²SCAN", "program": "dft", "energy_above_hull_meV_per_atom": 6}, "notes_on_the_results": {"notes": ["The mixing energy takes the end members on the cell's own k-points, and would be 6.1 meV per atom with them on their usual meshes. In our tests on small cells of metals, the k-points left errors of up to 4 meV per atom in the mixing energy.", "The structure is the supercell's average, in NbAl3's symmetry, and the atoms lie up to 0.06 Å from its sites. A learned potential took the relaxation's first steps, and DFT finished it."]}, "run_times": {"this_property": ["r²SCAN single point, 11 runs: from 1 s (4 atoms, 600 k-points, light settings) to 11 s (8 atoms, 300 k-points, spin-polarised, light settings) on 4 vCPUs, summing to 56 s.", "r²SCAN single point, 3 runs: from 9 s (4 atoms, 2,400 k-points) to 5.4 min (64 atoms, 150 k-points) on 16 vCPUs (AMD EPYC), summing to 5.7 min.", "r²SCAN relaxation, 2 runs (4 atoms, 600 k-points, 4 steps): 4 to 6 s each on 4 vCPUs (AMD EPYC).", "r²SCAN relaxation, 3 runs (4 steps): from 5 s (4 atoms, 3,888 k-points) to 4.6 min (64 atoms, 48 k-points) on 16 vCPUs (AMD EPYC), summing to 5.0 min.", "r²SCAN single point with band energies, 6 runs (4 atoms): from 2 s (800 k-points, bands at 20 k-points) to 4 s (800 k-points, bands at 278 k-points) on 4 vCPUs (AMD EPYC), summing to 16 s.", "r²SCAN single point with band energies, 2 runs (4 atoms): 3 s (864 k-points, bands at 1,223 k-points) and 6 s (800 k-points, bands at 969 k-points) on 16 vCPUs (AMD EPYC).", "The learned potential PET-OMat, first guess at the structure, which DFT may not use (4 atoms): 7 s on 4 vCPUs (Intel Xeon).", "The learned potential PET-MAD, relaxations of the shaken end members, with the choice of their supercell, 2 runs: 21 s (64 atoms) and 29 s (120 atoms) on 4 vCPUs (Intel Xeon).", "HSE06 single point with band energies, 2 runs (4 atoms, 245 k-points, bands at 6 k-points): 21 to 23 s each on 16 vCPUs (AMD EPYC).", "icet and the learned potential PET-MAD, search for a special quasirandom structure, and its relaxation to start DFT from (64 atoms): 20 s on 4 vCPUs (Intel Xeon).", "Together these used 3.3 vCPU-hours.", "Its runs, timed or not, include those on its pure end members."]}}